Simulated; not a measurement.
{"formula": "Cu5PdS4", "space_group": "Pmmn", "property": "band gap", "method": {"name": "HSE06, without phonons or spin–orbit coupling", "program": "dft", "known_error": "In our tests HSE06 closed several narrow gaps, of up to 0.3 eV, and an optical one of 0.75 eV. A zero can also be false where the real crystal has a lower symmetry."}, "notes": ["The calculation keeps the crystal's symmetry, so it could miss a gap that needs orbitals or charges to order, or atoms to pair."], "structure": {"origin_choice": 2, "cell": {"a": 7.304, "b": 8.234, "c": 5.266}, "sites": [["Cu", "2a", 0.25, 0.25, 0.2386], ["Cu", "8g", 0.0577, 0.5773, 0.2781], ["Pd", "2b", 0.25, 0.75, 0.6357], ["S", "4e", 0.25, 0.0411, 0.5597], ["S", "4f", 0.5139, 0.25, 0.0367]], "relaxed_in": "r²SCAN", "starting_structure": "a calculated one from the Alexandria database"}, "values": {"band_gap_eV": 0.0}, "ground_state": {"method": "r²SCAN", "program": "dft", "energy_above_hull_meV_per_atom": 90, "band_gap_eV": 0.0, "magnetic_order": "none"}, "run_times": {"this_property": ["HSE06 single point with band energies (20 atoms, 54 k-points, bands at 15 k-points): 2.0 min on 16 vCPUs (Intel Xeon).", "HSE06 single point (20 atoms, 54 k-points): 84 s on 16 vCPUs (Intel Xeon).", "Together these used 55 vCPU-minutes."]}}